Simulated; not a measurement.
{"formula": "Rb4OIBr", "space_group": "Cmcm", "property": "band gap", "method": {"name": "HSE06, without phonons or spin–orbit coupling, but for the values that name the coupling", "program": "dft", "known_error": "In our tests on 150 semiconductors to which it gave 1 to 4 eV, HSE06 missed the measured gap by 0.3 eV on average, and was up to about 1 eV too narrow in ionic ones."}, "notes": ["The change that spin–orbit coupling makes to the gap is from HSE06 made self-consistent with it."], "structure": {"cell": {"a": 7.681, "b": 17.624, "c": 7.69}, "sites": [["Rb", "4c", 0, 0.0939, 0.25], ["Rb", "4c", 0, 0.3973, 0.25], ["Rb", "8d", 0.25, 0.25, 0], ["O", "4c", 0, 0.2463, 0.25], ["I", "4c", 0, 0.6026, 0.25], ["Br", "4c", 0, 0.8888, 0.25]], "relaxed_in": "r²SCAN+rVV10", "starting_structure": "a calculated one from the Alexandria database"}, "values": {"band_gap_eV": 1.87, "gap_type": "direct", "valence_top_at": "Γ", "conduction_bottom_at": "Γ", "least_direct_gap_eV": 1.87, "band_gap_with_spin_orbit_eV": 1.87, "least_direct_gap_with_spin_orbit_eV": 1.87}, "ground_state": {"method": "r²SCAN+rVV10", "program": "dft", "energy_above_hull_meV_per_atom": 16, "band_gap_eV": 1.01, "band_gap_with_spin_orbit_eV": 1.01, "magnetic_order": "none"}, "run_times": {"this_property": ["HSE06 single point (14 atoms, 36 k-points): 19 s on 32 vCPUs (Intel Xeon).", "HSE06 single point (14 atoms, 15 k-points): 16 s on 16 vCPUs (Intel Xeon).", "HSE06+SOC single point (14 atoms, 15 k-points): 87 s on 16 vCPUs (Intel Xeon).", "Together these used 38 vCPU-minutes."]}}